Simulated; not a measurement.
{"formula": "KLuP2S6", "space_group": "P-1", "property": "electric field gradients and quadrupole couplings", "method": {"name": "r²SCAN", "program": "dft", "known_error": "In our tests on 74 crystals, 83 quadrupole couplings of various elements lay typically 10% from the measured ones, and within 25% four times in five, though small ones can be far off."}, "notes": ["The gradients are for atoms at rest. Vzz is the tensor's principal value of largest size. A coupling is the size of eQVzz/h, for the isotope's tabulated quadrupole moment Q (Stone, IAEA, INDC(NDS)-0833, 2021). A site's number counts its element's sites in the structure's order.", "Spin–orbit coupling is left out, which can move the gradients at and beside Lu. In our tests it moved some heavy elements' by next to nothing, and Bi's in Bi₂Se₃ by over half.", "The remaining notes are on the crystal's structure and ground state.", "The gap in r²SCAN is typically 20 to 30% too narrow, by our tests."], "caution": "Some of these results are doubtful; see the notes after them.", "structure": {"cell": {"a": 6.989, "b": 7.197, "c": 9.535, "alpha": 86.08, "beta": 86.54, "gamma": 89.1}, "sites": [["K", "2i", 0.0141, 0.0963, 0.248], ["Lu", "2i", 0.4499, 0.6128, 0.2267], ["P", "2i", 0.158, 0.5211, 0.5166], ["P", "2i", 0.4446, 0.8904, 0.9367], ["S", "2i", 0.1778, 0.4882, 0.7287], ["S", "2i", 0.2047, 0.7897, 0.0447], ["S", "2i", 0.2267, 0.7765, 0.43], ["S", "2i", 0.3143, 0.332, 0.4103], ["S", "2i", 0.352, 0.3169, 0.0456], ["S", "2i", 0.4189, 0.0181, 0.7456]], "relaxed_in": "r²SCAN", "starting_structure": "a guess, made by putting other elements into another crystal's structure, and relaxing or resizing it with learned potentials"}, "values": {"sites": {"K": {"Vzz_1e21_V_per_m2": 0.58, "asymmetry": 0.36, "Vzz_axis": "at 86° to its shortest bond (to S)", "isotope": "39K", "quadrupole_coupling_size_MHz": 0.841, "highest_NQR_line_MHz": 0.429}, "Lu": {"Vzz_1e21_V_per_m2": 10.6, "asymmetry": 0.26, "isotope": "175Lu", "quadrupole_coupling_size_MHz": 893, "highest_NQR_line_MHz": 190}, "P1": {"Vzz_1e21_V_per_m2": 0.32, "asymmetry": 0.92}, "P2": {"Vzz_1e21_V_per_m2": 1.42, "asymmetry": 0.42}, "S1": {"Vzz_1e21_V_per_m2": 18.4, "asymmetry": 0.28, "isotope": "33S", "quadrupole_coupling_size_MHz": 31.0, "highest_NQR_line_MHz": 15.7}, "S2": {"Vzz_1e21_V_per_m2": 18.1, "asymmetry": 0.24, "isotope": "33S", "quadrupole_coupling_size_MHz": 30.4, "highest_NQR_line_MHz": 15.3}, "S3": {"Vzz_1e21_V_per_m2": 17.5, "asymmetry": 0.23, "isotope": "33S", "quadrupole_coupling_size_MHz": 29.4, "highest_NQR_line_MHz": 14.8}, "S4": {"Vzz_1e21_V_per_m2": 17.8, "asymmetry": 0.11, "isotope": "33S", "quadrupole_coupling_size_MHz": 29.9, "highest_NQR_line_MHz": 15.0}, "S5": {"Vzz_1e21_V_per_m2": 17.2, "asymmetry": 0.33, "isotope": "33S", "quadrupole_coupling_size_MHz": 28.8, "highest_NQR_line_MHz": 14.7}, "S6": {"Vzz_1e21_V_per_m2": 18.4, "asymmetry": 0.25, "isotope": "33S", "quadrupole_coupling_size_MHz": 30.9, "highest_NQR_line_MHz": 15.6}}}, "ground_state": {"method": "r²SCAN", "program": "dft", "energy_above_hull_meV_per_atom": 0, "magnetic_order": "none"}, "notes_on_the_results": {"notes": ["Where the asymmetry is near 1, Vzz's sign and axis say little."]}, "run_times": {"this_property": ["r²SCAN single point with electric field gradients (20 atoms, 90 k-points): 9 s on 16 vCPUs (AMD EPYC)."]}}